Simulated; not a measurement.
{"formula": "Cu5GaAl2", "space_group": "I4/mmm", "property": "optical response and colour of a metal", "method": {"name": "r²SCAN", "program": "dft", "known_error": "In our tests on 21 metals, its reflectance near 633 nm missed the measured one by 4 percentage points in the median, but by 19 to 28 in copper, TiN and AuAl₂, and in an earlier test by 38 in VN."}, "notes": ["The spectrum is that of independent particles, without local fields or spin–orbit coupling. The free electrons' damping isn't calculated, but taken as 0.1 eV. The transitions between bands are smeared by 0.1 eV, and their lifetimes, which would smooth peaks and dips, are left out.", "A reflectance is a flat surface's at normal incidence, and the colour is that of its mirror reflection in daylight. They and ε are means over polarisations. The film is free-standing and has that mean ε, and the sunlight is AM1.5G. The sphere is far smaller than the wavelength, and a value for a range is a mean over photon energy. The dip is the lowest clear local minimum from 390 to 750 nm, and its place is only rough.", "r²SCAN puts the filled d bands of Cu too high, so any transitions from them begin too low, in a true metal by some tenths of an eV.", "The lowest plasmon is taken as the first energy at which ε₁ rises through zero with an ε₂ under 2, or under 5 if that zero is sharp. The strongest peak of energy loss can lie far higher. Over 8 eV ε₁ often grazes zero, so the plasmon can be many eV wide, and another zero could have counted. Its energy hasn't been tested against measurement."], "structure": {"cell": {"a": 4.213, "c": 11.266}, "sites": [["Cu", "2a", 0, 0, 0], ["Cu", "8g", 0, 0.5, 0.1244], ["Ga", "2b", 0, 0, 0.5], ["Al", "4e", 0, 0, 0.2454]], "relaxed_in": "r²SCAN", "starting_structure": "a calculated one from the Alexandria database"}, "values": {"unscreened_plasma_energy_of_free_electrons_eV": 7.36, "least_unscreened_plasma_energy_over_polarisations_eV": 7.08, "polarisation_of_plasmon_and_onset": "none, as they are those of the mean ε", "lowest_plasmon_eV": 15.42, "interband_onset_eV": null, "reflectance_percent": {"450 nm": 60, "550 nm": 61, "633 nm": 63, "650 nm": 63}, "permittivity_at_633_nm": {"ε1": -8.1, "ε2": 23}, "dip_in_reflectance": {"wavelength_nm": 480, "reflectance_percent": 58}, "interband_ε2": {"0.5 eV": 52, "0.75 eV": 40, "1 eV": 20, "1.25 eV": 14, "1.5 eV": 15, "2 eV": 21, "3 eV": 16, "5 eV": 6.4}, "plasmonic_quality_−ε1/ε2_at_633_nm": 0.35, "colour_CIELAB": {"L*": 82, "a*": 2, "b*": 1, "C*": 2}, "sunlight_absorbed_by_an_opaque_piece_percent": 30, "daylight_through_a_10_nm_film_percent": 21, "width_of_hyperbolic_range_eV": 0.0, "absorption_of_a_small_sphere_in_water_um2_per_um3": {"400 to 700 nm": 14, "700 to 1350 nm": 4.9}, "mean_interband_ε2_from_800_to_2500_nm": 26}, "ground_state": {"method": "r²SCAN", "program": "dft", "energy_above_hull_meV_per_atom": 41, "magnetic_order": "none"}, "notes_on_the_results": {"notes": ["The free electrons' plasma energy is 7.36 eV (7.5 across c and 7.1 along c). With the transitions between bands, the lowest plasmon lies at 15.42 eV, where the mean ε₁ rises through zero and ε₂, with the free electrons' part, is 0.73.", "Up to 8 eV, the mean ε₂ of the transitions between bands has a local peak of 23 at 1.8 eV. It is already over 1 at 0.3 eV, the lowest energy that is looked at, so no onset is given. A clear window, in which it stays under 1 just above the plasmon, is looked for only where the plasmon lies under 5 eV.", "At 633 nm, depending on the polarisation, it reflects 65% across c and 59% along c, a contrast of 7 points by the unrounded values.", "The absorption of a small sphere of it in water has no strong, clear peak between 0.5 and 5 eV, but rises to 81 μm² per μm³ by 5 eV. The sphere's plasmon needs ε₁ near −3.5 and a small ε₂."]}, "run_times": {"this_property": ["r²SCAN single point with independent-particle optics (8 atoms, 576 k-points, 91 bands, k·p interpolation between the k-points): 51 s on 4 vCPUs (AMD EPYC)."]}}